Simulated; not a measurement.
{"formula": "CoOs(NH3)6(SCN)6", "space_group": "P-1", "property": "magnetic ground state among collinear orders", "method": {"name": "r²SCAN+rVV10", "program": "dft", "known_error": "On insulators without a U in our tests, it told rightly whether a magnet has a net moment or is an antiferromagnet in 124 of 135, missed measured ordered moments by 0.4 μB on average, and gave an order to 9 of 22 that really have none. Its competing phases and elements may have used any of our builds. Put on one zero, their energies agreed within 0.13 meV per atom in nine of ten, but about one magnetic run in fifty ended in another state."}, "notes": ["The moments are spins alone, and a site's is that within a sphere whose radius is about 0.4 of its atom's shortest bond.", "The values with spin–orbit coupling rest on a further run, with no atom moved and the spins started along c. All the others leave it out.", "Without a U, the gap in r²SCAN+rVV10 of a compound with moments on an open d shell can be several times too narrow.", "The magnetic orders were compared without spin–orbit coupling, which is strong on Os, and can change which is lowest."], "caution": "Some of these results are doubtful; see the notes after them.", "structure": {"cell": {"a": 7.988, "b": 8.06, "c": 8.099, "alpha": 100.25, "beta": 96.59, "gamma": 98.47}, "sites": [["Co", "1a", 0, 0, 0], ["Os", "1h", 0.5, 0.5, 0.5], ["C", "2i", 0.1627, 0.6843, 0.4017], ["C", "2i", 0.3164, 0.5824, 0.8439], ["C", "2i", 0.4126, 0.1591, 0.6799], ["N", "2i", 0.0348, 0.911, 0.7671], ["N", "2i", 0.0869, 0.2293, 0.9661], ["N", "2i", 0.1259, 0.8154, 0.3818], ["N", "2i", 0.1809, 0.5893, 0.8831], ["N", "2i", 0.2312, 0.9658, 0.0776], ["N", "2i", 0.4097, 0.1213, 0.8126], ["H", "2i", 0.001, 0.7814, 0.7293], ["H", "2i", 0.0318, 0.0345, 0.3182], ["H", "2i", 0.0412, 0.3231, 0.0414], ["H", "2i", 0.0457, 0.24, 0.8448], ["H", "2i", 0.1604, 0.9406, 0.7527], ["H", "2i", 0.2169, 0.2601, 0.9835], ["H", "2i", 0.2415, 0.8399, 0.0437], ["H", "2i", 0.2665, 0.9973, 0.2057], ["H", "2i", 0.3219, 0.0319, 0.0232], ["S", "2i", 0.2, 0.4959, 0.4369], ["S", "2i", 0.4079, 0.2014, 0.4868], ["S", "2i", 0.487, 0.4213, 0.2031]], "relaxed_in": "r²SCAN+rVV10", "starting_structure": "a measured one from the Crystallography Open Database"}, "values": {"magnetic_order": "ferromagnetic", "kind_of_order_is_decided_in_this_method": false, "net_moment_μB_per_formula_unit": 1.0, "magnetisation_T": 0.023, "site_moments_μB": {"Os": 0.53}, "with_spin_orbit": {"sizes_of_spin_moments_μB": {"Os": 0.49}, "net_spin_moment_μB_per_formula_unit": 0.93}, "without_it_on_the_same_k_points": {"sizes_of_spin_moments_μB": {"Os": 0.53}, "net_spin_moment_μB_per_formula_unit": 1.0}, "list_of_orders_from_another_structure_or_filling": [{"order": "parallel spins", "energy_meV_per_magnetic_atom": 0}, {"order": "spins opposed in all of the Os–Os pairs at 7.99 Å, none at 8.06 Å and none at 8.10 Å", "energy_meV_per_magnetic_atom": 0.0}, {"order": "spins opposed in none of the Os–Os pairs at 7.99 Å, all at 8.06 Å and none at 8.10 Å", "energy_meV_per_magnetic_atom": 0.1}, {"order": "spins opposed in none of the Os–Os pairs at 7.99 Å, none at 8.06 Å and all at 8.10 Å", "energy_meV_per_magnetic_atom": 0.2}]}, "ground_state": {"method": "r²SCAN+rVV10", "program": "dft", "energy_above_hull_meV_per_atom": 148}, "notes_on_the_results": {"notes": ["By their coarse meshes of k-points, the list's energies can be several meV off.", "The runs in the list of orders had another structure, spin state or filling of the orbitals than the ground state, so their energies don't measure the coupling of its spins.", "The crystal's relaxation began in space group R-3 with 44 atoms in the primitive cell, and didn't keep that symmetry.", "The magnetic order is undecided, since the lowest states are too close to rank with confidence. One of them has opposed spins and no net moment, and the values are for another. The spins lie 8.0 Å or more apart and hardly couple, so they would be paramagnetic at all but the lowest temperatures.", "This is the lowest state found from 16 collinear starts. The list's distances and energies, per Os, are from rougher runs with fewer k-points, on one structure close to the final one. With the two compared states relaxed and with the full k-points, the best other state lies within 0.1 meV per Os of it. The list leaves out further states, from +0.3 up.", "The starting structure's symmetry leaves electrons in a partly filled degenerate level, so strains that split it were tried too, and led to this state.", "Parallel spins gain 135 meV per Os on leaving the crystal's symmetry, under which the electrons share a degenerate level's orbitals equally. That comes from filling some of those orbitals rather than others, together with the distortion, and mostly from the filling if the atoms hardly move.", "Holding a net 3 μB per Os in place of 1 costs 2.1 eV with no atom moved, so that wasn't relaxed."]}}